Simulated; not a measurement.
{"property": "capture of carriers at a defect's level", "host": "wurtzite AlN", "formula": "AlN", "space_group": "P6_3mc", "defect": "Ca on a site of Al next to Li on a site of Al", "symbol": "Ca_Al–Li_Al", "level": "(0/-1)", "method": "Every value is calculated by DFT, and not measured, in our plane-wave PAW DFT code. Each is under its method's name: the screened hybrid HSE06; DD-r²SCAN, which is r²SCAN with a share of 1/ε∞ = 0.236 of unscreened exact exchange; the middle-range hybrid HISS; or plain r²SCAN, whose gap is too narrow. The cell has 160 sites, on r²SCAN's lattice, with one mean-value k-point and smooth cutoffs centred on 480 eV (HSE06 and HISS) and 510 eV (DD-r²SCAN and r²SCAN). Each charge's start came from a search of many sites, shapes and spins in r²SCAN and HSE06, on an earlier build. HSE06 relaxed those starts. To find two states that a downhill path joins, one charge's structure is then given the other charge and relaxed. Each method relaxed both states at those spins, and followed each along the line through the minima, with closed shells kept unpolarised. Lower electronic states were searched for at both minima's structures, and not at the other points. The points take a looser SCF tolerance than the default, which moved a test's energy by under 0.2 meV. Where the carrier leaves its orbital on the defect, the difference of the two curves is extended as a straight line. Levels have Kumagai and Oba's correction (Phys. Rev. B 89, 195205), and count from that method's own band edges. The ions beyond the cell are added, as a second vibration that a point charge displaces, to the relaxation energies, Huang–Rhys factors, light, barriers and cross-sections. Cross-sections follow Alkauskas, Yan and Van de Walle (Phys. Rev. B 90, 075202), on each method's anharmonic curves. All take HSE06's electron–phonon coupling with the bands within 26 meV of the edge, uncorrected for the cell's charge, and a point charge's Sommerfeld factor at HSE06's harmonic mean mass. That analysis is by our own code. There is no spin–orbit coupling, dispersion term, vibrational entropy or narrowing of the gap by vibrations.", "lab_check": {"result": "This kind missed most of the marks that were set before it was compared with measurements. Only its levels passed. The figures are HSE06's, mostly for Si, Ge and GaN, and no gate oxide or silicon nitride was checked.", "levels": "Passed in HSE06 and DD-r²SCAN, and missed in the other two. 55 of 57 were found, and missed by 0.13 eV on average (10% of the gap), and by up to 0.67. DD-r²SCAN's missed by 0.13, HISS's by 0.18 and r²SCAN's by 0.28. Differences within a host missed by 0.14 eV, which is 90% of their mean size, though those over 0.2 eV had the right sign in 93% of pairs. The only three in oxides (Ga₂O₃ and ZnO) were all about 0.4 eV too shallow (34 to 71% of their depth). HSE06's gaps of GaN and AlN are 8% too narrow, and the other hybrids' 5 to 16% too wide. Oxides' gaps may be further off.", "relaxation_energies": "Missed. 20 were too large by 0.17 eV on average (53% of the measured mean), as an offset and not a factor, and the other hybrids' were larger still. In GaN about 0.07 eV of that comes from how the measured ones are defined. Changes within a host were good to 28%, and those over 0.1 eV had the right sign in 96% of pairs. Ten phonon energies were 37% too low, largely as they leave out the ions beyond the cell.", "light": "Missed. All 16 energies were too low, by 0.45 eV on average (17%; DD-r²SCAN's missed by 12% and HISS's by 11%) and by up to 1.3 in ZnO, though changes over 0.2 eV within a host all had the right sign. Ten widths in GaN were within 11% on average, but their order was unreliable.", "cross_sections": "Missed badly. 30 of 44 got a value. The 16 that release under three times their relaxation energy were off by a median factor of 10, and by up to 10⁵. The other 14 were off by a median factor of about 6,000, and by up to 10¹⁰ or more, nearly all too low, as were all 7 at attractive centres.", "barriers": "Missed. The cross-sections' own had a value for only 11, which missed by 0.02 eV on average, or as much as their size. Of the 16 classical barriers on the curves, 8 were under 0.1 eV, and the rest were 0.12 to 2.3 eV. So a high barrier or a small cross-section here doesn't show that the real capture is slow."}, "known_error": "A random sample, of 69 levels of 25 defects, was repeated in HSE06 in a cell about twice as large, at one k-point. In gaps over 2 eV the levels moved by 0.3% of the gap on average, the relaxation energies by 1.5% of their mean and the barriers by 5% of theirs. In narrower gaps those were 1.3%, 7% and 27%, the last mostly in a few cases. Cross-sections typically moved under twofold, but at worst by over 10⁵ (in Ge). By the later, fuller set of those repeats, about one in nine distances between the minima, and one in seven Huang–Rhys factors, moved by 10% or more. Searching 26 crossings in all coordinates changed their barriers by about 20% of their mean, and lowered 5 by over 0.1 eV. In a small cell, VASP's HSE06 repeated 172 sums of the two relaxation energies to 0.3% of their mean in the wider gaps, and to 0.5% in the narrower. In one more it ended in another electronic state, and was 55% higher. A barrier that rests on an extended curve is rough. Searching 61 defects again, with three times the random moves, found a lower state at 7 of their 183 stable charges (4%).", "definitions": "Q is the mass-weighted distance along the straight line from the higher charge's minimum (x = 0) to the lower's (x = 1). A charge's relaxation energy is its energy at the other's structure above its own minimum. Its phonon energy is from the cell's curvature along Q about that minimum, and its Huang–Rhys factor counts the phonons in its relaxation. A barrier on the curves is the least classical energy at which the two states meet, with the carrier at its band's edge. Tunnelling or a crossing off the line can make a real activation energy far lower, and a repulsive centre's field adds to it. Marcus's is (released − λ)²/4λ, for the mean relaxation energy λ, where the two are within twofold. A capture is inverted if it releases more than the final charge's relaxation energy. Light's energies are vertical ones, between the level and that band's edge. They're given where they lie in the gap and both charges keep the carrier on the defect, and don't show that it glows. A width is at half height, for a Gaussian. It takes one vibration along the line for all those in the cell, and so is narrower than they would give wherever soft and stiff ones both take part. A cross-section is for direct capture by many phonons alone, into one final structure, and is the coefficient over √(3kT/m), with the density-of-states mass. It leaves out capture through excited or hydrogen-like states, other vibrations, Auger capture and light, so a real one can be far larger. The carrier is taken to be in its band, though many oxides trap holes by themselves. A host's atom between the sites, with an empty site beside it, has sometimes just swung aside by about 1 Å, with its bonds whole. A small v is a vacancy.", "notes_with_values_in_HSE06_unless_they_name_another_method": ["Some of these results are doubtful; see the notes after them."], "band_gap_eV": {"HSE06": 5.59, "DD-r²SCAN": 6.65, "HISS": 6.62, "r²SCAN": 4.91}, "level_above_valence_band_eV": {"HSE06": 1.04, "DD-r²SCAN": 1.59, "HISS": 1.51, "r²SCAN": 0.58}, "distance_between_the_minima_u½Å": {"HSE06": 1.31, "DD-r²SCAN": 1.33, "HISS": 1.34, "r²SCAN": 1.19}, "longest_move_of_an_atom_Å": {"HSE06": 0.17, "DD-r²SCAN": 0.17, "HISS": 0.17, "r²SCAN": 0.16}, "part_of_each_relaxation_energy_from_ions_beyond_the_cell_eV": 0.2, "states": [{"charge": 0, "net_spin_μB": 1, "structure_in_HSE06": "One Li lies on a 4-fold site of Al, with 4 N at 1.92 to 2.12 Å. One Ca lies on a 4-fold site of Al, with 5 N at 2.19 to 2.81 Å. Those two atoms are 2.95 Å apart."}, {"charge": -1, "net_spin_μB": 2, "structure_in_HSE06": "One Li lies on a 4-fold site of Al, with 4 N at 1.91 to 2.25 Å. One Ca lies on a 4-fold site of Al, with 5 N at 2.18 to 2.80 Å. Those two atoms are 2.90 Å apart."}], "electron_capture": {"reaction": "Ca_Al–Li_Al(0) + e⁻ → Ca_Al–Li_Al(-1)", "centre": "neutral", "energy_released_eV": {"HSE06": 4.55, "DD-r²SCAN": 5.06, "HISS": 5.11, "r²SCAN": 4.33}}, "hole_capture": {"reaction": "Ca_Al–Li_Al(-1) + h⁺ → Ca_Al–Li_Al(0)", "centre": "attractive", "energy_released_eV": {"HSE06": 1.04, "DD-r²SCAN": 1.59, "HISS": 1.51, "r²SCAN": 0.58}}, "agreement_between_methods": {"the_level_lies": {"in the gap's lower half": "HSE06, DD-r²SCAN, HISS and r²SCAN"}}, "atoms_in_HSE06": {"bonds_and_near_distances_that_change_most_Å_from_0_to_-1": ["N4–Li1 2.118 → 1.911", "N3–Li1 2.113 → 2.245", "Al1–N4 1.919 → 1.830", "Al3–N4 1.889 → 1.819", "Al2–N4 1.891 → 1.827", "N2–Ca1 2.225 → 2.184"], "columns": "atom | place at x = 0, in Å from the defect's middle | move to x = 1, in Å | moments at x = 0 and 1, in μB | Bader charges likewise", "nearest_atoms": ["Li1 | -0.70 -0.41 -1.24 | 0.07 -0.12 0.09 | 0.01 0.03 | 0.87 0.86", "Ca1 | 0.70 0.41 1.24 | 0.03 0.02 0.00 | 0.07 0.08 | 1.45 1.45", "N1 | 0.94 0.55 -1.56 | 0.01 0.01 0.00 | 0.00 0.02 | -2.43 -2.43", "N2 | -1.17 -0.68 0.69 | 0.03 0.05 0.10 | 0.70 0.71 | -1.68 -1.71", "N3 | -2.49 0.61 -1.70 | 0.01 0.00 0.00 | -0.68 0.68 | -1.81 -1.80", "N4 | -0.71 -2.47 -1.70 | -0.01 0.11 0.03 | 0.68 0.03 | -1.81 -2.43", "N5 | 2.62 -0.55 0.79 | 0.01 -0.01 -0.01 | 0.01 0.01 | -2.38 -2.39", "N6 | 0.84 2.55 0.79 | 0.00 0.02 0.00 | 0.01 0.01 | -2.39 -2.39", "N7 | 0.83 0.47 3.53 | 0.00 0.00 0.00 | 0.00 0.00 | -2.40 -2.41", "Al1 | -0.70 -2.22 -3.60 | 0.00 -0.01 0.11 | 0.03 0.00 | 2.48 2.48", "Al2 | 0.92 -3.13 -1.00 | -0.09 0.03 -0.04 | 0.03 0.00 | 2.48 2.48", "Al3 | -2.33 -3.15 -1.00 | 0.08 0.03 -0.04 | 0.03 0.00 | 2.48 2.48"]}, "host_crystal": {"primitive_cell_Å": ["3.1071 0.0000 0.0000", "-1.5536 2.6908 0.0000", "0.0000 0.0000 4.9789"], "supercell_matrix": [[-4, 0, 0], [1, -2, 2], [2, 5, 0]], "nearest_image_Å": 12.4, "means_over_directions_in_r²SCAN": {"optical_permittivity": 4.24, "static_permittivity": 8.23, "mean_longitudinal_optical_phonon_meV": 113}, "masses_of_one_band_and_valley_in_HSE06": {"electron": {"density_of_states": 0.3, "harmonic_mean": 0.3}, "hole": {"density_of_states": 1.6, "harmonic_mean": 0.64}}}, "notes_on_the_results": {"notes_with_values_in_HSE06_unless_they_name_another_method": ["This Ca_Al–Li_Al(0) lies 0.64 eV above the lowest that was found at that charge, and so is metastable. The level between the two charges' lowest states is at 1.68 eV from the valence band's edge.", "Ca_Al–Li_Al(0) has opposed moments, and may be a broken-symmetry stand-in for its true spin state.", "Ca_Al–Li_Al(-1) is never the lowest charge (a negative U), by at least 0.03 eV: 0 and -2 are equal at 1.65 eV from the valence band's edge.", "In HSE06, DD-r²SCAN, HISS and r²SCAN the carrier couldn't be followed, since in HSE06 another atom's moment also reverses between the two states, so there are no curves."]}, "run_times": ["HSE06 relaxation and search for lower electronic states in our DFT code, 4 runs (160 atoms): 26 to 47 s each on one H100.", "HSE06 in our DFT code: both charges' relaxations, the points of both curves, and the searches for lower electronic states (160 atoms): 196 s on one H100.", "HSE06 relaxation of the perfect supercell, and band edges in the primitive cell, in our DFT code (160 atoms): 16 s on one H200.", "HSE06 electron–phonon couplings with the band edges in our DFT code (160 atoms): 61 s on one H100.", "DD-r²SCAN in our DFT code: both charges' relaxations, the points of both curves, and the searches for lower electronic states (160 atoms): 230 s on one H100.", "DD-r²SCAN relaxation of the perfect supercell, and band edges in the primitive cell, in our DFT code (160 atoms): 17 s on one H200.", "HISS in our DFT code: both charges' relaxations, the points of both curves, and the searches for lower electronic states (160 atoms): 232 s on one H100.", "HISS relaxation of the perfect supercell, and band edges in the primitive cell, in our DFT code (160 atoms): 34 s on one H200.", "r²SCAN in our DFT code: both charges' relaxations, the points of both curves, and the searches for lower electronic states (160 atoms): 834 s on 32 vCPUs (Intel Xeon 6975P-C).", "r²SCAN relaxation of the perfect supercell, and band edges in the primitive cell, in our DFT code (160 atoms): 12 s on one H200."]}